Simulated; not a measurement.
{"fragment": "cyclo[C(CH3)(NCH3)N(CH3)SiH]", "formula": "SiC4H10N2", "face": "Ni(111)", "about": "Part of a network of reactions for the thermal atomic layer deposition of Ni on itself. The slab was cut from the crystal at rev-vdW-DF2's lattice (a = 3.497 Å), and is 6.1 Å thick, with its lowest 50% of atoms held. It's a magnet in rev-vdW-DF2, with up to 0.7 μB on an atom, and the learned potentials that proposed its structures take no spin. In rev-vdW-DF2's tests of this slab with Cl, CO and an adatom, a finer k-mesh than the energies' moved an energy of adsorption by up to 0.01 eV (0.8%), a wider cell (where the site was the same) by 0.007 eV (0.4%), and more held layers by 0.01 eV (0.6%), where the percentages are of those energies' mean size. r²SCAN+rVV10 makes the clean slab a stronger magnet than rev-vdW-DF2 does (0.81 μB an atom against 0.65), and can stand apart on it: counted from CH₄ and H₂, it puts a C atom 0.48 eV higher, against at most 0.13 on the pure metals without spin.", "method": "Plane-wave PAW DFT. rev-vdW-DF2 made the structures and vibrations, from starts that learned potentials proposed, and r²SCAN+rVV10, optB88-vdW and RPBE are single points on those structures. optB88-vdW is close kin to rev-vdW-DF2, so their agreement shows little, and RPBE has no dispersion, so it binds large fragments too weakly. A star marks what is adsorbed. Each fragment is alone in its cell on a clean face, where a film that grows is crowded and rough. Energies are electronic, with no zero-point energy unless they say so. The slab is Ni64, with its lowest 32 atoms held, in a cell of 0.85 nm² by 25 Å, with a dipole correction. Its k-mesh is 2×2 shifted for structures and 3×3 shifted for energies, which are extrapolated from a Gaussian smearing of 0.2 eV. Each energy had a search for lower electronic states. rev-vdW-DF2's also tested for a magnet, and the other methods have spin only where it found one. Free molecules and solids were relaxed in rev-vdW-DF2 too, in cells and meshes of their own, and each method has one cutoff for them and the slab. Atoms count as bonded within 1.22 times the sum of their covalent radii plus 0.1 Å, and hollows of different stacking aren't told apart. Wavenumbers are with the slab held still, so by the reduced mass the stretch of a bond to one of its atoms is too low, by up to about half where that atom is much the lighter.", "search": "The learned potential PET-MAD relaxed 112 starts, which were made by docking it at random sites. It then tried 96 changes to the lowest. Another learned potential relaxed 144 more starts. DFT relaxed 3 of the proposed structures.", "known_errors": ["Against 9 binding energies of H, O and small molecules on Ru, Rh and Ir, derived from measurements, the mean absolute error was 0.33 eV (29% of the mean size) in rev-vdW-DF2, 0.49 (43%) in r²SCAN+rVV10, 0.33 (29%) in optB88-vdW and 0.29 (25%) in RPBE. In rev-vdW-DF2, all of them were too strong. RPBE's error is mostly that of NH₃ and two alkanes, which it binds too weakly or not at all. In rev-vdW-DF2, 7 differences between them of over 0.2 eV (0.61 on average) were 25% off, and 100% had the right sign. So rev-vdW-DF2 missed our pass mark (0.2 eV and 25%, with differences under 50% off and 85% right in sign). Trends between faces are barely tested. No measured case had a halogen, a precursor or a large ligand, or was on Mo or a compound.", "A random 75 early fragments were searched again, about three times as hard and from another seed. In rev-vdW-DF2 that found a state over 0.1 eV lower (3% of a mean formation energy) in 6 of them, by at most 0.8 eV. The larger ones among them had had about 50 to 65 starts on PET-MAD, where later ones have 112."], "first_starts_that_became_something_else_on_PET-MAD": {"SiHN(C(CH3)(NCH3))(CH3)*": 46, "SiN(C(CH3)(NCH3))(CH3)* + H*": 28, "[CH3][N]1[SiH]2[N]([CH3])[C]12[CH3]*": 10, "cyclo[C(CH3)(NCH3)N(CH3)Si]* + H*": 8, "others": 15}, "formation_energy_eV": {"reaction": "4 CH4(g) + 2 NH3(g) + SiH4(g) → cyclo[C(CH3)(NCH3)N(CH3)SiH]* + 8 H2(g)", "rev-vdW-DF2": 2.78, "r²SCAN+rVV10": 3.16, "optB88-vdW": 2.85, "RPBE": 5.63, "range": "2.85 eV, 79% of their mean size (0.38 eV without RPBE)", "signs": "agree"}, "in_rev-vdW-DF2": {"bonded": "N to 2 Ni; C to 1 Ni; Si to 3 Ni; H to 1 Ni", "bonds_to_the_slab_Å": {"N5–Ni(s)": [1.94, 1.97], "C6–Ni(s)": [2.04], "Si11–Ni(s)": [2.11, 2.17, 2.36], "H12–Ni(s)": [1.57]}, "own_bonds_Å": {"C1–N5": 1.48, "N5–C6": 1.46, "C6–C7": 1.52, "C6–Si11": 2.38, "Si11–H12": 1.77, "C6–N13": 1.47, "Si11–N13": 1.71, "N13–C14": 1.45}, "bader_charge_e": 0.04, "bader_charges_e": {"C1": 0.3, "N5": -0.96, "C6": 0.46, "C7": 0.01, "Si11": 1.57, "N13": -1.44, "C14": 0.36}, "work_function_eV": {"clean": 5.33, "with_it": 3.87}, "d_band_centre_of_the_bonded_atoms_when_clean_eV": -1.46, "moment_of_the_cell_μB": {"clean": 41.45, "with_it": 39.65}, "largest_move_of_a_slab_atom_Å": 0.17, "wavenumbers_cm-1": "79 94 118 136 150 167 194 227 234 249 252 265 288 308 319 352 458 513 604 623 686 768 812 982 999 1037 1060 1069 1094 1118 1146 1210 1334 1369 1394 1403 1404 1421 1428 1434 1460 1548 2871 2885 2905 2920 2951 2962 2967 3003 3004", "structure_Å": "C1 0.00 0.00 2.74; H2 0.47 0.72 3.42; H3 -0.30 -0.90 3.29; H4 -0.91 0.46 2.32; N5 0.93 -0.35 1.65; C6 2.20 -0.93 2.08; C7 3.15 0.05 2.76; H8 2.77 0.35 3.76; H9 3.27 0.97 2.17; H10 4.14 -0.41 2.90; Si11 2.46 -3.25 1.61; H12 4.19 -3.64 1.63; N13 2.07 -2.17 2.88; C14 2.20 -2.23 4.32; H15 1.47 -1.57 4.82; H16 1.99 -3.26 4.64; H17 3.21 -1.96 4.67; Ni(s) 0.15 -1.37 0.15; Ni(s) 1.33 0.75 0.11; Ni(s) 2.65 -1.40 0.15; Ni(s) 1.24 -3.60 -0.08; Ni(s) 3.96 -3.56 0.07"}, "doubts": ["Some of these results are doubtful; see the notes after them."], "notes_on_the_results": {"doubts": ["In DFT 1 of its 3 starts didn't stay whole, and the lowest of those became SiHN(C(CH3)(NCH3))(CH3)*, so this minimum may be a high and short-lived one, whose energy is no guide to how strongly the face binds it."]}, "run_times": ["a search for a fragment's poses with the learned potential PET-MAD (81 atoms): 1,151 s on 16 vCPUs (AMD EPYC).", "relaxations with a learned potential, and not DFT (81 atoms): 29 s on one shared H100.", "rev-vdW-DF2 relaxation of a slab, 4 runs (64 to 81 atoms): 78 to 680 s each on 16 vCPUs (AMD EPYC, Intel Xeon).", "rev-vdW-DF2 single point on a slab, with a search for lower electronic states, 3 runs (64 to 81 atoms): 123 to 359 s each on 16 vCPUs (AMD EPYC, Intel Xeon).", "r²SCAN+rVV10 single point on a slab, with a search for lower electronic states, 2 runs (64 to 81 atoms): 474 to 859 s each on 16 vCPUs (AMD EPYC).", "optB88-vdW single point on a slab, with a search for lower electronic states, 2 runs (64 to 81 atoms): 224 to 463 s each on 16 vCPUs (AMD EPYC, Intel Xeon).", "RPBE single point on a slab, with a search for lower electronic states, 2 runs (64 to 81 atoms): 172 to 187 s each on 16 vCPUs (AMD EPYC, Intel Xeon).", "rev-vdW-DF2 force constants of an adsorbate by finite differences in the DFT code, 3 runs (81 atoms): 1,252 to 1,745 s each on 16 vCPUs (Intel Xeon)."]}